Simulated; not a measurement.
{"material": "amorphous Zr₆₁W₃₉", "family": "amorphous metals", "design": {"base": "Zr", "second": "W", "second_percent": 39, "third": null, "third_percent": 0, "fourth": null, "fourth_percent": 0}, "nominal_atomic_percent": {"W": 39.0, "Zr": 61.0}, "method": "One cell of this glass, which learned potentials quenched from the melt and DFT then relaxed. One cell's values scatter about the glass's. So fast a quench leaves more disorder than a real glass has, and the composition may really crystallise or unmix. VASP then calculated the cells in r²SCAN at one k-point, without spin. A cell counts as relaxed if no force is over 0.15 eV/Å. For the moduli, our DFT code relaxed the atoms of this cell further, to a tolerance of 0.01 eV/Å, in r²SCAN at one k-point, at VASP's volume and with spin treated as in VASP. No atom moved by more than 0.03 Å. Our DFT code then relaxed the atoms again under each of six strains, at ±1%. A cell gives no moduli if an atom then moves by over 0.15 Å. One k-point is coarse for a metal, so a finer mesh could move the moduli either way. The moduli are Voigt's averages, an upper bound. Neighbours are counted within the mean of their solid-angle shells, and their means are over the atoms. The mean bond length averages each kind of bond's median. The formation energy is from the elements' crystals and molecules, whose runs had their own cutoff and k-meshes, with no correction.", "check_against_measurements": {"summary": "Against measurements on amorphous metals, this method's mean error, and its root-mean-square error in a change, were: density 3% high and 9% (31 cases); Young's modulus 9% low and 17% (58 cases, and 2 with no value). Over amorphous materials of all sorts, they were 1% high and 2% for 50 bond lengths, and 1% high and 13% for 53 coordination numbers. No formation energy or thermal conductivity was compared. Magnetisations were compared almost only for alloys rich in Fe, Co and Ni. The spins start parallel, so a dilute alloy can keep a moment here and really be no ferromagnet, as Co₄₅Y₅₅ did, with 0.12 T. Moduli for which DFT relaxed the atoms under strain, as here, weren't compared with measurements. In those that were, a learned potential proposed how the atoms shift, which relaxes them less fully, and so gives stiffer values. So this record's method is probably further below measured moduli, on average, than that comparison shows.", "properties": {"density": {"bar": "missed, with an error in a change of 9%, against a bar of 5.5% and 80% for predicting no change", "least_change_taken_as_resolved": "10%"}, "Young's modulus": {"bar": "unchecked", "least_change_taken_as_resolved": "22%"}}}, "atoms_in_the_cell": {"W": 39, "Zr": 61}, "density_g_per_cm3": 10.353, "youngs_modulus_gpa": 72.224, "mean_coordination": 12.48, "mean_bond_length_angstrom": 3.07, "formation_energy_ev_per_atom": 0.217, "bulk_modulus_gpa": 128.043, "shear_modulus_gpa": 25.684, "failures": [], "structure_from_the_learned_potential": {"cubic_cell_side_angstrom": 12.69, "positions_angstrom": {"W": [[7.151, 7.486, 8.119], [7.106, 4.839, 7.476], [11.099, 10.041, 11.289], [9.78, 3.04, 3.933], [10.666, 6.515, 1.666], [1.994, 3.067, 0.51], [4.917, 5.513, 8.715], [7.434, 5.491, 10.168], [1.201, 8.298, 12.094], [8.861, 4.626, 2.066], [4.543, 8.057, 8.047], [5.696, 7.636, 10.524], [0.614, 11.92, 2.063], [3.702, 7.449, 3.259], [8.664, 10.834, 11.379], [3.595, 11.562, 5.6], [4.956, 2.739, 12.584], [10.509, 0.735, 8.024], [10.822, 0.985, 5.577], [2.856, 4.136, 7.932], [1.394, 1.776, 2.737], [6.565, 8.365, 2.203], [3.189, 5.215, 0.623], [11.057, 11.234, 3.574], [12.592, 2.891, 4.689], [7.394, 3.755, 12.316], [8.43, 7.032, 3.167], [7.654, 11.78, 1.641], [5.256, 3.128, 6.833], [2.208, 6.712, 7.549], [11.492, 1.098, 2.937], [3.117, 12.437, 3.294], [5.185, 5.206, 11.602], [8.469, 8.291, 10.707], [11.525, 5.402, 4.12], [3.702, 8.62, 5.591], [8.909, 0.504, 3.519], [0.937, 4.741, 6.123], [12.283, 9.574, 1.193]], "Zr": [[0.78, 11.19, 11.728], [1.936, 4.635, 3.235], [5.82, 2.836, 9.655], [4.172, 2.607, 2.648], [1.318, 7.135, 4.816], [7.564, 6.741, 0.149], [8.999, 5.579, 5.461], [11.746, 7.08, 6.744], [6.646, 3.851, 4.529], [4.895, 10.142, 3.382], [0.41, 8.595, 9.458], [3.176, 1.15, 7.994], [0.539, 5.272, 12.202], [7.094, 2.259, 2.061], [8.109, 0.071, 9.061], [11.134, 8.373, 3.783], [10.763, 0.125, 10.636], [8.179, 10.159, 3.786], [1.439, 9.433, 6.828], [6.307, 9.912, 12.466], [8.21, 2.132, 6.481], [2.774, 0.497, 0.367], [6.248, 7.382, 5.019], [6.541, 10.12, 9.333], [11.415, 10.506, 6.122], [5.69, 0.285, 7.431], [9.63, 2.12, 0.63], [0.953, 7.19, 1.874], [9.874, 9.816, 8.767], [9.304, 9.102, 1.066], [12.517, 1.366, 0.193], [9.944, 4.901, 11.847], [6.094, 10.147, 6.316], [1.483, 0.842, 10.273], [8.691, 11.822, 6.221], [4.677, 12.623, 10.557], [3.996, 5.435, 5.59], [7.309, 0.744, 11.893], [0.154, 5.348, 9.048], [5.232, 12.523, 1.276], [1.471, 9.911, 3.838], [2.719, 10.104, 1.145], [11.939, 3.013, 10.436], [2.922, 2.308, 5.317], [0.808, 12.663, 5.152], [4.293, 7.667, 0.452], [8.95, 8.524, 6.155], [2.87, 6.574, 10.367], [3.552, 10.853, 8.221], [10.815, 3.862, 6.923], [2.789, 3.461, 10.597], [0.407, 2.189, 7.604], [6.018, 0.331, 4.403], [8.971, 3.007, 9.639], [11.181, 7.459, 11.615], [5.693, 5.284, 2.046], [10.434, 11.862, 0.965], [3.483, 9.649, 10.848], [0.163, 11.623, 8.5], [11.86, 3.849, 1.846], [9.682, 6.274, 8.766]]}}, "structure_relaxed_by_dft": {"cubic_cell_side_angstrom": 12.688, "positions_angstrom": {"W": [[7.15, 7.478, 8.107], [7.212, 4.866, 7.5], [11.021, 10.157, 11.178], [9.754, 3.059, 3.869], [10.532, 6.569, 1.659], [1.998, 2.996, 0.436], [4.959, 5.507, 8.72], [7.452, 5.478, 10.164], [1.199, 8.24, 12.14], [8.813, 4.615, 2.02], [4.578, 8.042, 8.101], [5.704, 7.62, 10.555], [0.6, 11.863, 2.101], [3.701, 7.466, 3.264], [8.577, 10.84, 11.33], [3.527, 11.584, 5.685], [4.888, 2.626, 12.514], [10.422, 0.784, 7.957], [10.811, 1.001, 5.552], [2.892, 4.193, 7.863], [1.382, 1.779, 2.719], [6.496, 8.366, 2.186], [3.187, 5.143, 0.629], [11.028, 11.308, 3.599], [12.563, 2.878, 4.679], [7.381, 3.737, 12.286], [8.398, 7.02, 3.131], [7.735, 11.772, 1.597], [5.302, 3.15, 6.899], [2.17, 6.816, 7.604], [11.456, 1.115, 2.911], [3.122, 12.45, 3.344], [5.191, 5.148, 11.586], [8.421, 8.3, 10.697], [11.687, 5.456, 4.189], [3.737, 8.528, 5.638], [8.847, 0.59, 3.446], [0.927, 4.726, 6.135], [12.244, 9.553, 1.228]], "Zr": [[0.781, 11.11, 11.816], [1.948, 4.606, 3.244], [5.883, 2.783, 9.668], [4.159, 2.586, 2.607], [1.344, 7.135, 4.859], [7.515, 6.739, 0.157], [9.053, 5.549, 5.363], [11.775, 7.103, 6.763], [6.617, 3.92, 4.562], [4.912, 10.162, 3.54], [0.401, 8.633, 9.47], [3.158, 1.115, 7.944], [0.584, 5.317, 12.179], [7.064, 2.265, 2.047], [7.941, 0.108, 8.953], [11.209, 8.393, 3.802], [10.733, 0.168, 10.543], [8.129, 10.105, 3.751], [1.391, 9.601, 6.728], [6.282, 9.865, 12.512], [8.167, 2.151, 6.46], [2.807, 0.387, 0.439], [6.275, 7.292, 5.031], [6.456, 10.167, 9.386], [11.351, 10.601, 6.21], [5.624, 0.194, 7.363], [9.675, 2.177, 0.528], [0.866, 7.147, 1.947], [9.708, 9.834, 8.673], [9.297, 9.133, 1.037], [12.565, 1.276, 0.155], [9.968, 4.996, 11.811], [6.2, 10.034, 6.396], [1.732, 0.72, 10.309], [8.642, 11.855, 6.07], [4.766, 12.612, 10.537], [3.941, 5.43, 5.569], [7.357, 0.764, 11.864], [0.171, 5.354, 9.056], [5.243, 12.475, 1.322], [1.527, 9.915, 3.852], [2.835, 10.0, 1.245], [12.035, 2.992, 10.482], [2.93, 2.314, 5.314], [0.788, 12.663, 5.17], [4.276, 7.578, 0.436], [8.995, 8.424, 6.084], [2.889, 6.619, 10.389], [3.473, 10.749, 8.316], [10.763, 3.87, 6.937], [2.828, 3.46, 10.497], [0.411, 2.22, 7.648], [6.009, 0.354, 4.411], [8.987, 3.017, 9.673], [11.164, 7.567, 11.686], [5.71, 5.222, 2.019], [10.464, 11.878, 0.88], [3.583, 9.683, 10.989], [0.117, 11.679, 8.539], [11.917, 3.865, 1.828], [9.727, 6.365, 8.788]]}}, "run_times": ["tight r²SCAN relaxation in our DFT code, 6 runs (100 atoms): 34 to 219 s each on 16 vCPUs (AMD EPYC).", "r²SCAN relaxations in our DFT code at a strain of each sign, 31 runs (100 atoms): 53 to 161 s each on 16 vCPUs (AMD EPYC, Intel Xeon)."]}